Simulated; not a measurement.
{"formula": "In6GaSn2", "space_group": "C2/m", "property": "orbital make-up of the electronic states", "method": {"name": "r²SCAN, with Löwdin's projections of the states", "program": "our DFT code", "known_error": "In our tests on 61 crystals, our DFT code and VASP agreed within 0.05 eV on a centre and 1 point on a share nine times in ten, but another choice of orbitals often changes a share by 10 to 60% of itself, and typically moves a centre by 0.1 eV, or by 0.3 for an early metal's d and 0.7 for a metal's p."}, "notes": ["Our DFT code projects the states on free atoms' orbitals, made orthogonal by Löwdin's method, and our own script averages over energy, so counts and shares are approximate.", "A shell's centre is the mean energy of the middle 80% of its filled states, over all its element's atoms, and its marks are the means around their 10% and 90% points. Its count includes its share of the bonds, so a formally empty shell has one too.", "Energies are from the Fermi level, and states are counted down to −17 eV. A shell may have gaps between its marks, so its centre is a mean and needn't be a level. Weight in a distant band can pull a mark far out, and the centre too.", "Densities of states are of both spins, and are converged to about 5%, except beside narrow peaks and in dips. Those at the Fermi level are averaged over about 0.1 eV, so beside a steep edge they take in its tail.", "The rest of the states lies in shells that aren't named, such as most elements' outer s, or in no orbital, as between the atoms.", "These states are calculated without spin–orbit coupling, which would split In 5p and Sn 5p.", "The remaining notes are on the crystal's structure and ground state.", "r²SCAN puts grey tin, the reference for Sn, about 0.1 eV per atom too far below white tin, the metal (against the real difference in Mehl et al., arXiv:2010.07168). So a metal's formation energy can be about 0.1 eV too high for each Sn atom, as our fit to measured intermetallics also finds, with a wide scatter. That changes its energy above the hull only where elemental Sn is a competing phase."], "caution": "The crystal's structure or ground state is in some doubt; see the notes after the results.", "values": {"filled_shells": {"In 5s": {"electrons_per_atom": 1.3, "centre_eV": -4.62, "lower_mark_eV": -8.4, "upper_mark_eV": -1.1}, "In 5p": {"electrons_per_atom": 1.7, "centre_eV": -3.69, "lower_mark_eV": -8.4, "upper_mark_eV": -0.6}, "Ga 4s": {"electrons_per_atom": 1.4, "centre_eV": -5.12, "lower_mark_eV": -9.2, "upper_mark_eV": -1.2}, "Ga 4p": {"electrons_per_atom": 1.8, "centre_eV": -3.77, "lower_mark_eV": -8.8, "upper_mark_eV": -0.6}, "Sn 5s": {"electrons_per_atom": 1.5, "centre_eV": -6.57, "lower_mark_eV": -9.7, "upper_mark_eV": -2.0}, "Sn 5p": {"electrons_per_atom": 2.3, "centre_eV": -3.16, "lower_mark_eV": -7.4, "upper_mark_eV": -0.6}}, "states_at_the_fermi_level_per_eV_per_atom": 0.39, "mean_states_per_eV_per_atom_in_ranges_from_the_fermi_level": {"−1.5 to 0 eV": 0.45, "−0.3 to 0 eV": 0.42, "0 to 0.3 eV": 0.44, "0 to 1.5 eV": 0.47}, "shares_at_the_fermi_level_percent": {"In 5p": 43, "Sn 5p": 21, "In 5s": 20, "Ga 4p": 7, "Sn 5s": 4, "Ga 4s": 3, "the rest": 3}, "states_at_the_fermi_level_per_eV_per_atom_of_its_element": {"In 5s": 0.11, "In 5p": 0.25, "Ga 4s": 0.12, "Ga 4p": 0.25, "Sn 5s": 0.07, "Sn 5p": 0.36}}, "structure": {"cell": {"a": 11.668, "b": 4.354, "c": 10.336, "beta": 117.05}, "sites": [["In", "4i", 0.0341, 0, 0.3298], ["In", "4i", 0.3421, 0, 0.4277], ["In", "4i", 0.3514, 0, 0.117], ["Ga", "2a", 0, 0, 0], ["Sn", "4i", 0.3252, 0, 0.806]], "relaxed_in": "r²SCAN", "starting_structure": "a calculated one from the Alexandria database"}, "ground_state": {"method": "r²SCAN", "program": "our DFT code", "energy_above_hull_meV_per_atom": 87, "magnetic_order": "none"}, "notes_on_the_results": {"notes": ["Within 1.5 eV of the Fermi level the density of states, per eV and atom and averaged over about 0.1 eV, is highest (0.52) at the upper end of that range. Within 1.5 eV of the Fermi level it is lowest (0.39) at the Fermi level.", "The remaining notes are on the crystal's structure and ground state.", "The crystal's relaxation moved far from the starting structure."]}, "run_times": {"this_property": ["Our DFT code, r²SCAN single point with density of states (9 atoms, 9×9×9 k-mesh, 16×16×16 k-mesh for the density of states): 3.0 min on 16 vCPUs (Intel Xeon)."]}}